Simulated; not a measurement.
{"formula": "NiCo5Te8", "space_group": "F-43m", "property": "plasma frequency and Fermi velocity", "method": {"name": "r²SCAN", "program": "The DFT code and BoltzTraP2 26.3.1", "known_error": "In our tests on 28 metals, its plasma frequencies missed the measured ones by 13% in the median and were mostly too high, most of all in the magnets Fe and FeSn, at 1.7 and 2.6 times the measured."}, "notes": ["BoltzTraP2 interpolated the bands from 73 irreducible k-points. The sums over the Fermi surface are at 300 K, without spin–orbit coupling. The plasma frequency is Drude's, unscreened. All electrons are taken to have one mean free path λ, which isn't calculated. Correlations that make electrons heavier are left out.", "These are the figures of the magnetic order that is given, and can change much with that order.", "The remaining notes are on the crystal's structure and ground state.", "r²SCAN can give a metal moments that are too large, or that the real one lacks, and can choose the wrong order.", "r²SCAN puts the magnetic metals Cr, Fe and Co too low in energy beside many of their compounds, so this crystal's energy above the hull may be too high."], "structure": {"cell": {"a": 10.603}, "sites": [["Ni", "4a", 0, 0, 0], ["Co", "4c", 0.25, 0.25, 0.25], ["Co", "16e", 0.6256, 0.6256, 0.6256], ["Te", "16e", 0.385, 0.385, 0.385], ["Te", "16e", 0.8658, 0.8658, 0.8658]], "relaxed_in": "r²SCAN", "starting_structure": "a guess, made by putting other elements into another crystal's structure, and relaxing or resizing it with learned potentials"}, "values": {"plasma_frequency_eV": 2.21, "rms_fermi_velocity_1e5_m_per_s": 3.36, "resistivity_times_mean_free_path_1e-16_ohm_m2": 36.8, "spin_polarisation_of_current_percent": 39}, "ground_state": {"method": "r²SCAN", "program": "dft", "energy_above_hull_meV_per_atom": 34, "magnetic_order": "ferromagnetic"}, "notes_on_the_results": {"notes": ["The mean plasma frequency is 1.85 eV for the majority spin and 1.22 eV for the minority spin, which add in squares. In these sums the two spins have 0.19 and 0.16 states per eV and atom, with root-mean-square velocities of 3.84 and 2.71 × 10⁵ m/s. With one relaxation time, the current's spin polarisation is 39%, in favour of the majority spin."]}, "run_times": {"this_property": ["r²SCAN single point with band energies, 5 runs (14 atoms, 7×7×7 k-mesh, spin-polarised): from 17 s (bands at 20 k-points) to 3.1 min (bands at 320 k-points) on 16 vCPUs, summing to 6.2 min.", "BoltzTraP2, band interpolation and Boltzmann transport, 3 runs (14 atoms): from 5 s (11 bands, 20 irreducible k-points) to 5 s (12 bands, 73 irreducible k-points) on 4 vCPUs (AMD EPYC), summing to 15 s.", "Together these used 1.7 vCPU-hours."]}}